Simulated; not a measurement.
{"formula": "C3H11NO7P2Zn", "space_group": "P-1", "property": "refractive index and optical absorption", "method": {"name": "r²SCAN+rVV10 by independent particles, moved to HSE06's gap, without excitons, local fields, phonons or spin–orbit coupling", "program": "dft", "known_error": "In our tests on 54 crystals with direct gaps over 1.2 eV, it missed the refractive index measured below the gap by 3% on average, while Abbe numbers were about a quarter too high, and absorption near the edge was often only half the measured."}, "notes": ["Local fields would lower the index and the absorption most for light polarised perpendicular to its chains.", "The onsets share the error of HSE06's gap. In our tests on 19 crystals other than halides to which it gave over 6 eV, HSE06 missed the measured gap, mostly an edge of absorption, by 0.65 eV on average, and was usually too narrow.", "The remaining notes are on the crystal's structure and ground state.", "The gap in r²SCAN+rVV10 is typically 20 to 30% too narrow, by our tests."], "values": {"refractive_index_at_long_wavelengths": 1.6, "electronic_permittivity": 2.55, "refractive_index_at_589_nm": 1.61, "refractive_index_at_589_nm_by_polarisation": {"at 36° from c": 1.59, "at 49° from a": 1.61, "at 42° from b": 1.62}, "birefringence_at_long_wavelengths": 0.034, "birefringence_at_589_nm": 0.035, "abbe_number": 74, "onset_of_direct_absorption_at_1_per_μm_eV": 7.37, "onset_above_band_gap_eV": 0.42, "onset_of_direct_absorption_at_10_per_μm_eV": 7.94, "direct_absorption_at_589_nm_per_μm": 0, "efficiency_of_an_ideal_solar_cell_0.5_μm_thick_by_direct_absorption_percent": 0.0}, "structure": {"cell": {"a": 7.507, "b": 7.834, "c": 8.453, "alpha": 89.98, "beta": 64.74, "gamma": 82.3}, "sites": [["N", "2i", 0.1002, 0.2541, 0.2802], ["H", "2i", -0.0011, 0.3447, 0.0952], ["H", "2i", 0.0132, 0.0544, 0.1741], ["H", "2i", 0.0765, 0.2957, 0.4065], ["H", "2i", 0.1125, -0.0109, 0.3265], ["H", "2i", 0.1328, 0.8929, 0.5965], ["H", "2i", 0.1762, 0.6129, 0.6835], ["H", "2i", 0.2552, 0.7265, -0.0101], ["H", "2i", 0.3005, 0.627, 0.3381], ["H", "2i", 0.3364, 0.1416, 0.0468], ["H", "2i", 0.361, 0.3505, 0.1063], ["H", "2i", 0.4566, 0.4735, 0.3471], ["Zn", "2i", 0.4182, 0.2301, 0.6373], ["C", "2i", 0.0205, 0.6125, 0.7751], ["C", "2i", 0.0169, 0.0882, 0.2974], ["C", "2i", 0.3172, 0.2269, 0.1569], ["P", "2i", 0.0318, 0.609, 0.221], ["P", "2i", 0.4858, 0.1386, 0.2512], ["O", "2i", 0.0664, 0.6517, 0.3787], ["O", "2i", 0.142, 0.2797, 0.7936], ["O", "2i", 0.2231, 0.6084, 0.0476], ["O", "2i", 0.3102, 0.8783, 0.9002], ["O", "2i", 0.4257, 0.9688, 0.3311], ["O", "2i", 0.4417, 0.5954, 0.318], ["O", "2i", 0.4536, 0.273, 0.3984]], "relaxed_in": "r²SCAN+rVV10", "starting_structure": "a measured one from the Crystallography Open Database"}, "ground_state": {"method": "r²SCAN+rVV10", "program": "dft", "energy_above_hull_meV_per_atom": 112, "magnetic_order": "none"}, "notes_on_the_results": {"notes": ["Every transition is moved up by 1.36 eV, which makes the least direct gap 6.96 eV, as in HSE06. That is also its band gap.", "The transition across r²SCAN+rVV10's least direct gap, at Γ, is forbidden or nearly so: its Kane energy 2|p|²/m is under 0.01 eV. The first transition at that point whose mean Kane energy is 1 eV or more lies 0.83 eV higher.", "Direct absorption that is under 1 per μm, but can still matter in a thick piece, begins at the least direct gap of 6.96 eV.", "Some polarisation reaches 1 per μm at 7.32 eV, and at 7.62 eV all of them do, a spread of 0.30 eV. The first polarisation lies at 13° from c and the last at 51° from b, 84° apart.", "Up to 14 eV, the mean ε₂, smoothed, has a peak of 1.1 at 8.9 eV."]}, "run_times": {"this_property": ["HSE06 single point with band energies (50 atoms, 18 k-points, bands at 7 k-points): 54 s on 16 vCPUs (AMD EPYC).", "r²SCAN+rVV10 single point with independent-particle optics, 2 runs (50 atoms, 48 k-points): 36 s (1 k-point for the optics, 84 empty bands) and 7.9 min (120 empty bands) on 16 vCPUs (AMD EPYC).", "Together these used 2.5 vCPU-hours."]}}